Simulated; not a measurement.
{"material": "amorphous SiO₂/largely crystalline HfO₂ with an oxide layer of 75% Ta and 25% Sn", "family": "dipole layers between amorphous silica and largely crystalline hafnia", "design": {"dopant": "Ta", "codopant": "Sn", "share": 25}, "added_cations_1e14_per_cm2": {"Sn": 1.81, "Ta": 5.44}, "method": "Learned potentials made this structure. NEP89 quenched the two films, and PET-MAD relaxed them, and then, with every mass set to 25 u, melted the middle of the stack at 5000 K, held it at 3200 K for 4.5 ps, cooled it to 1400 K in 9 ps and then to 100 K, and relaxed it. r²SCAN at 500 eV (PAW, Γ point, dipole correction) then relaxed it for up to 12 steps, towards 0.12 eV/Å. Atoms tagged 0 stayed where the potentials put them, and those tagged 2 moved as one body. The undoped stacks' and crystalline oxides' values were calculated beforehand in the DFT code, with the same PAW files. A threshold shift is the vacuum step of a blank, which is the same stack with a layer of HfO₂, less this stack's.", "check_against_measurements": "This method missed its check: for six elements, differences between mean shifts were 0.32 V off, where 0.25 was allowed and predicting no change gives 0.44. That supports a large change's direction, and not its size. The other quantities are unchecked. No measured shift was compared for Sn.", "limits": "There is no silicon channel, gate metal or fixed charge, and the layer was put at the interface by hand. The potentials have no explicit long-range electrostatics. PET-MAD's energies favour large dipoles more than r²SCAN's do, so it probably exaggerates differences between layers. The slab's free faces can set its gap. The melt's height is fixed by an assumed volume for each oxide, which the added thickness mostly repeats.", "note": "This is one small glass. Its step scatters from glass to glass by 0.6 to 1.2 V, depending on the layer, so only the mean of many is a prediction. A state's shares are as the DFT code divides it among the atoms, and another division would give other shares.", "zero_of_the_shifts": "The blank only adds HfO₂ to HfO₂, which should shift nothing, yet its vacuum step lies 0.26 ± 0.05 V from that of the stack with no layer, for an unknown cause. So the zero of these shifts is unsure by about that much, and those from the blank were mostly more negative than the measured ones. This layer's mean shift is negative from the blank and positive from the stack with no layer, so the calculation doesn't show which way it moves a threshold.", "threshold_shift_of_all_cells_V": {"mean": -0.155, "standard_error": 0.073, "cells": 118, "mean_from_the_stack_with_no_layer": 0.145}, "r2SCAN": {"vacuum_step_hafnia_less_silica_eV": -1.722, "slab_gap_eV": 3.345, "highest_filled_state_shares": {"O": 0.94, "Si": 0.0, "Hf": 0.05, "Ta": 0.0, "Sn": 0.0}, "lowest_empty_state_shares": {"O": 0.47, "Si": 0.0, "Hf": 0.26, "Ta": 0.02, "Sn": 0.26}, "threshold_shift_V": 0.305, "largest_force_left_eV_per_angstrom": 0.331, "dopants": {"Sn": {"effective_coordination_number": 5.2, "oxygen_bond_angstrom": 2.034, "share_of_its_oxygens_on_Si": 0.18, "share_of_its_oxygens_on_Hf": 0.82}, "Ta": {"effective_coordination_number": 5.3, "oxygen_bond_angstrom": 1.956, "share_of_its_oxygens_on_Si": 0.48, "share_of_its_oxygens_on_Hf": 0.44}}, "Si_O_Si_bridges": 39, "oxygens_on_one_Si": 18, "O_O_bonds": 0}, "structure_from_the_learned_potentials": {"cell_angstrom": [10.5, 10.5, 30.0], "elements": "O O O O O O Si O O O O O Si Si O O Si O O Si O O Si Si O O O Si O Si Si O O O O O Si O O O Si O O Si Si Si O Si Si Si Si Si O O Si Si O O O O O Si O O Si O O O O O O O Hf O Hf Hf O Hf Hf Hf O Hf O O O O O O O Hf Hf O Hf Hf O O O O Hf O O O Hf O O O O Hf O O O O O Hf O O O Hf Hf Hf O Hf O O O Hf Hf O O O O O O O O O O Hf Hf O O O Hf O Ta Ta Sn O Ta O O O Sn O Ta O O O Ta O O O O Ta O O O O O O O", "tags": "110111010000111101000011111101010110011010100010111110011111100110000001211121212222122121212111212211212112111221112111122221221122122221211122111111111111111111111111111", "positions_angstrom": [[6.942, 7.884, 13.452], [8.864, 0.92, 17.08], [5.738, 10.232, 6.483], [2.713, 9.528, 10.208], [0.863, 9.012, 11.854], [5.929, 2.965, 18.446], [6.43, 6.566, 7.712], [1.496, 4.546, 11.457], [1.25, 0.537, 7.596], [0.655, 1.933, 5.476], [3.642, 8.702, 6.922], [6.142, 5.999, 9.233], [2.78, 5.46, 11.786], [4.905, 6.447, 10.188], [10.075, 1.2, 9.175], [5.144, 2.664, 13.065], [0.728, 7.141, 8.113], [8.441, 1.182, 12.368], [9.621, 7.134, 5.566], [8.644, 1.46, 8.451], [10.139, 5.967, 7.87], [3.02, 0.403, 5.804], [1.838, 8.28, 10.784], [8.6, 4.114, 13.629], [5.63, 5.588, 13.466], [3.432, 3.106, 15.365], [10.215, 2.716, 11.263], [5.57, 7.162, 13.058], [0.461, 9.756, 5.371], [3.241, 7.701, 14.979], [0.999, 1.764, 8.633], [4.017, 5.193, 10.737], [2.16, 6.698, 7.46], [0.98, 7.506, 9.657], [7.976, 3.695, 12.164], [4.944, 6.432, 6.997], [1.363, 0.512, 5.98], [7.98, 2.259, 9.79], [6.183, 0.133, 12.685], [7.773, 0.113, 8.225], [3.344, 0.49, 9.847], [8.379, 9.39, 6.054], [10.214, 4.146, 13.449], [7.14, 9.61, 7.111], [4.124, 10.233, 6.861], [3.674, 7.267, 7.632], [1.654, 2.446, 13.171], [10.28, 2.947, 6.461], [0.672, 3.454, 12.343], [4.84, 1.048, 12.631], [7.712, 0.079, 13.34], [8.604, 2.42, 11.322], [1.837, 4.282, 20.763], [0.056, 8.493, 7.517], [9.87, 8.713, 6.064], [3.76, 9.937, 17.084], [8.119, 3.292, 14.927], [4.363, 7.901, 13.845], [3.178, 4.982, 13.296], [7.458, 0.085, 14.917], [3.735, 4.584, 17.941], [9.252, 5.818, 6.514], [8.962, 2.128, 6.999], [5.418, 7.3, 11.452], [3.477, 6.094, 17.443], [9.746, 4.379, 5.87], [3.961, 7.389, 9.227], [6.796, 8.162, 7.775], [7.65, 5.815, 6.919], [4.055, 0.388, 8.354], [0.745, 3.134, 7.776], [2.2, 1.677, 9.706], [5.165, 6.742, 23.099], [10.349, 2.51, 19.556], [10.2, 2.41, 17.501], [7.631, 4.778, 16.298], [5.164, 2.858, 24.572], [7.113, 9.752, 20.593], [3.414, 4.154, 24.202], [9.781, 9.525, 17.298], [1.665, 2.858, 24.575], [6.916, 9.405, 24.2], [10.415, 0.375, 22.814], [6.914, 2.904, 22.618], [9.813, 8.657, 15.521], [5.167, 8.11, 24.57], [5.164, 0.05, 24.624], [3.262, 9.677, 18.616], [3.412, 2.903, 22.617], [3.609, 3.506, 20.547], [3.415, 9.404, 24.2], [5.053, 6.735, 21.008], [6.912, 4.154, 24.202], [0.037, 0.579, 20.326], [0.396, 0.386, 18.367], [8.661, 3.67, 17.55], [3.415, 0.376, 22.81], [4.304, 0.959, 11.071], [8.662, 6.74, 23.1], [10.418, 8.154, 22.614], [1.533, 9.585, 20.543], [4.764, 9.543, 20.747], [10.415, 9.402, 24.201], [1.813, 1.543, 21.041], [3.416, 5.626, 22.813], [8.676, 6.81, 21.068], [6.833, 8.036, 19.659], [1.664, 6.74, 23.098], [8.495, 1.355, 21.039], [6.947, 5.809, 18.331], [5.519, 4.274, 20.61], [8.665, 8.109, 24.571], [8.664, 0.051, 24.629], [6.833, 2.59, 20.226], [3.113, 8.892, 16.064], [1.81, 7.036, 20.943], [10.415, 2.902, 22.62], [6.37, 7.699, 17.694], [10.444, 7.778, 20.43], [3.328, 0.424, 20.213], [9.184, 9.471, 20.4], [5.166, 1.491, 23.099], [3.416, 8.153, 22.615], [1.664, 5.3, 24.625], [5.164, 5.3, 24.627], [6.926, 5.891, 20.317], [1.664, 1.49, 23.102], [8.666, 2.859, 24.575], [3.324, 0.936, 16.621], [8.224, 4.169, 20.555], [8.661, 5.3, 24.628], [6.913, 5.626, 22.812], [9.421, 6.074, 16.361], [6.918, 8.155, 22.614], [1.664, 8.108, 24.569], [6.917, 0.378, 22.812], [1.665, 0.049, 24.627], [3.602, 7.909, 20.357], [10.414, 4.154, 24.204], [0.853, 2.049, 15.901], [4.98, 1.715, 20.997], [1.784, 7.687, 14.308], [8.666, 1.491, 23.103], [10.412, 5.626, 22.814], [4.487, 2.789, 17.228], [0.363, 8.827, 13.647], [10.329, 4.092, 20.726], [7.058, 6.965, 15.992], [4.66, 4.106, 14.173], [7.844, 9.12, 17.477], [5.69, 1.734, 16.264], [3.747, 6.371, 15.844], [6.975, 0.408, 16.826], [6.812, 0.595, 19.206], [8.433, 7.466, 14.542], [10.358, 7.958, 18.41], [4.358, 7.148, 18.381], [0.821, 4.177, 17.518], [2.187, 1.484, 14.729], [3.469, 2.148, 18.973], [1.153, 10.387, 14.42], [10.309, 5.749, 19.563], [8.079, 5.559, 14.205], [0.22, 5.874, 17.692], [1.958, 6.626, 17.623], [5.372, 9.566, 17.084], [8.884, 9.375, 13.289], [9.918, 7.099, 13.481], [2.534, 7.066, 11.632], [5.594, 4.26, 15.92], [3.701, 0.657, 13.703]]}, "structure_after_r2SCAN": {"cell_angstrom": [10.5, 10.5, 30.0], "elements": "O O O O O O Si O O O O O Si Si O O Si O O Si O O Si Si O O O Si O Si Si O O O O O Si O O O Si O O Si Si Si O Si Si Si Si Si O O Si Si O O O O O Si O O Si O O O O O O O Hf O Hf Hf O Hf Hf Hf O Hf O O O O O O O Hf Hf O Hf Hf O O O O Hf O O O Hf O O O O Hf O O O O O Hf O O O Hf Hf Hf O Hf O O O Hf Hf O O O O O O O O O O Hf Hf O O O Hf O Ta Ta Sn O Ta O O O Sn O Ta O O O Ta O O O O Ta O O O O O O O", "tags": "110111010000111101000011111101010110011010100010111110011111100110000001211121212222122121212111212211212112111221112111122221221122122221211122111111111111111111111111111", "positions_angstrom": [[6.818, 8.142, 13.358], [8.546, 1.348, 17.067], [5.738, 10.232, 6.483], [2.755, 9.595, 10.172], [0.723, 9.159, 11.586], [5.948, 3.305, 17.971], [6.43, 6.566, 7.712], [1.405, 4.788, 11.231], [1.25, 0.537, 7.596], [0.655, 1.933, 5.476], [3.642, 8.702, 6.922], [6.142, 5.999, 9.233], [2.698, 5.636, 11.659], [4.928, 6.504, 10.176], [10.071, 1.199, 9.184], [5.08, 2.871, 12.87], [0.728, 7.141, 8.113], [8.448, 1.335, 12.207], [9.621, 7.134, 5.566], [8.644, 1.46, 8.451], [10.139, 5.967, 7.87], [3.02, 0.403, 5.804], [1.82, 8.39, 10.686], [8.599, 4.289, 13.561], [5.471, 5.815, 13.31], [3.282, 3.327, 15.148], [10.148, 2.954, 11.096], [5.465, 7.403, 12.958], [0.461, 9.756, 5.371], [3.022, 7.828, 14.756], [0.999, 1.764, 8.633], [4.019, 5.283, 10.755], [2.16, 6.698, 7.46], [0.992, 7.505, 9.636], [7.92, 3.795, 12.143], [4.944, 6.432, 6.997], [1.363, 0.512, 5.98], [7.955, 2.364, 9.691], [6.154, 0.347, 12.642], [7.773, 0.113, 8.225], [3.353, 0.557, 9.809], [8.379, 9.39, 6.054], [10.197, 4.382, 13.294], [7.14, 9.61, 7.111], [4.124, 10.233, 6.861], [3.674, 7.267, 7.632], [1.637, 2.676, 12.902], [10.28, 2.947, 6.461], [0.62, 3.696, 12.149], [4.815, 1.247, 12.506], [7.699, 0.286, 13.199], [8.565, 2.593, 11.207], [1.615, 4.671, 20.312], [0.056, 8.493, 7.517], [9.87, 8.713, 6.064], [3.517, 10.123, 16.748], [8.307, 3.55, 15.001], [4.225, 8.113, 13.721], [2.976, 5.163, 13.187], [7.591, 0.428, 14.79], [3.554, 4.827, 17.804], [9.252, 5.818, 6.514], [8.962, 2.128, 6.999], [5.404, 7.489, 11.348], [3.191, 6.306, 17.23], [9.746, 4.379, 5.87], [3.961, 7.389, 9.227], [6.796, 8.162, 7.775], [7.65, 5.815, 6.919], [4.055, 0.388, 8.354], [0.745, 3.134, 7.776], [2.198, 1.722, 9.695], [4.944, 7.168, 22.65], [10.203, 2.881, 19.044], [9.963, 2.804, 16.975], [7.406, 5.157, 16.116], [4.943, 3.284, 24.123], [6.848, 10.029, 20.201], [3.193, 4.58, 23.753], [9.569, 9.873, 16.944], [1.444, 3.284, 24.126], [6.695, 9.831, 23.751], [10.194, 0.801, 22.365], [6.694, 3.33, 22.169], [9.749, 8.923, 15.228], [4.946, 8.536, 24.121], [4.943, 0.476, 24.175], [3.138, 9.933, 18.325], [3.192, 3.329, 22.168], [3.371, 3.897, 20.028], [3.194, 9.83, 23.751], [4.824, 7.11, 20.592], [6.691, 4.58, 23.753], [-0.137, 0.949, 19.821], [0.274, 0.72, 17.888], [8.806, 4.491, 17.415], [3.194, 0.802, 22.361], [4.358, 1.084, 10.95], [8.442, 7.166, 22.651], [10.197, 8.581, 22.165], [1.363, 10.019, 20.146], [4.606, 9.908, 20.421], [10.194, 9.828, 23.752], [1.643, 1.979, 20.579], [3.195, 6.053, 22.364], [8.446, 7.212, 20.627], [6.589, 8.349, 19.243], [1.443, 7.166, 22.649], [8.306, 1.78, 20.582], [6.698, 6.1, 17.973], [5.312, 4.62, 20.173], [8.444, 8.535, 24.122], [8.443, 0.477, 24.18], [6.639, 2.942, 19.818], [2.824, 8.997, 15.854], [1.589, 7.443, 20.508], [10.195, 3.328, 22.171], [6.104, 7.992, 17.305], [10.208, 8.126, 19.964], [3.164, 0.777, 19.872], [8.981, 9.866, 19.885], [4.945, 1.917, 22.65], [3.195, 8.579, 22.166], [1.443, 5.726, 24.176], [4.943, 5.726, 24.178], [6.685, 6.231, 19.95], [1.444, 1.916, 22.653], [8.445, 3.285, 24.126], [3.034, 1.084, 16.259], [8.018, 4.532, 20.15], [8.44, 5.726, 24.179], [6.692, 6.052, 22.363], [9.171, 6.56, 15.959], [6.697, 8.581, 22.165], [1.443, 8.534, 24.12], [6.696, 0.804, 22.363], [1.445, 0.476, 24.178], [3.367, 8.295, 19.928], [10.193, 4.58, 23.755], [0.569, 2.153, 15.46], [4.775, 2.11, 20.57], [1.595, 7.793, 14.037], [8.446, 1.918, 22.654], [10.191, 6.052, 22.365], [4.358, 3.05, 16.887], [0.244, 9.006, 13.374], [10.108, 4.415, 20.276], [6.753, 7.129, 15.67], [4.512, 4.315, 13.931], [7.63, 9.357, 17.048], [5.42, 1.881, 15.909], [3.479, 6.488, 15.62], [6.753, 0.677, 16.611], [6.488, 0.844, 18.805], [8.375, 7.644, 14.343], [10.131, 8.295, 17.977], [4.116, 7.423, 18.036], [0.753, 4.446, 16.82], [2.067, 1.649, 14.464], [3.381, 2.402, 18.526], [1.124, 10.547, 14.027], [10.123, 6.089, 19.18], [7.906, 5.708, 13.99], [-0.094, 5.998, 17.282], [1.679, 6.791, 17.466], [5.131, 9.794, 16.663], [8.791, 9.546, 13.057], [9.744, 7.26, 13.189], [2.546, 7.244, 11.578], [5.443, 4.474, 15.662], [3.644, 0.85, 13.528]]}, "run_times": ["melt and quench of 2 cells with the learned potential PET-MAD, 64 runs (171 atoms): 2,475 to 5,397 s each on 4 vCPUs (AMD EPYC, Intel Xeon).", "r²SCAN relaxation, 128 runs (171 atoms): 139 to 2,448 s each on 16 vCPUs (AMD EPYC, Intel Xeon).", "HSE06 single point, 4 runs (171 atoms): 484 to 1,053 s each on 16 vCPUs (AMD EPYC, Intel Xeon)."]}